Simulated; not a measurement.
{"formula": "BaAg2Pa2O7", "space_group": "Immm", "property": "effective masses", "method": {"name": "r²SCAN without spin–orbit coupling or phonons, as the bare bands' conductivity masses, averaged over each edge's carriers at 300 K", "program": "The DFT code and BoltzTraP2 26.3.1", "known_error": "We have no test on f bands, whose masses depend strongly on the functional."}, "notes": ["A carrier's mass is the harmonic mean over directions.", "The distance to the next band is the least at one k-point, among the states within 0.1 eV of the edge.", "In reality an actinide's 5f bands are much changed by spin–orbit coupling and by correlation, which are left out, so the figures for any edge that is made of them are only a rough guide.", "Coordinates of k are in the reciprocal axes of the conventional cell.", "The remaining notes are on the crystal's structure and ground state.", "Few compounds of Pa have been made, so a missing competing phase is likelier than usual.", "Where empty 5f levels set the gap, that in r²SCAN can be far narrower than a hybrid functional's, and we haven't tested it against measurement.", "With spin–orbit coupling a gap in r²SCAN is usually too narrow, so it needn't be nearer the real one than the gap without."], "values": {"electron_mass_mₑ": 0.69, "electron_masses_by_direction_mₑ": {"along b": 0.47, "along a": 0.7, "along c": 1.3}, "electron_density_of_states_mass_mₑ": 0.71, "effective_density_of_conduction_states_at_300_K_per_cm3": 1.5e+19, "conduction_bottom_at": "Γ", "distance_to_the_next_conduction_band_eV": 0.87, "hole_mass_mₑ": 2.8, "hole_masses_by_direction_mₑ": {"along c": 1.7, "along b": 3.1, "along a": 6.1}, "hole_density_of_states_mass_mₑ": 4.3, "effective_density_of_valence_states_at_300_K_per_cm3": 2.2e+20, "valence_top_at": "near k = (0, 0.11, 0)", "distance_to_the_next_valence_band_eV": 0.14}, "structure": {"cell": {"a": 4.347, "b": 4.357, "c": 21.162}, "sites": [["Ag", "4i", 0, 0, 0.2378], ["Ba", "2b", 0, 0.5, 0.5], ["Pa", "4j", 0.5, 0, 0.3945], ["O", "2d", 0.5, 0, 0.5], ["O", "4i", 0, 0, 0.0898], ["O", "4i", 0, 0, 0.409], ["O", "4j", 0.5, 0, 0.2949]], "relaxed_in": "r²SCAN", "starting_structure": "a calculated one from the Alexandria database"}, "ground_state": {"method": "r²SCAN", "program": "dft", "energy_above_hull_meV_per_atom": 68, "magnetic_order": "none"}, "run_times": {"this_property": ["r²SCAN single point with band energies, 3 runs (12 atoms, 64 k-points): from 14 s (bands at 57 k-points) to 16 s (bands at 1 k-point) on 4 vCPUs (Intel Xeon), summing to 46 s.", "r²SCAN single point with band energies, 4 runs (12 atoms, 64 k-points): from 12 s (bands at 213 k-points) to 31 s (bands at 320 k-points) on 16 vCPUs (Intel Xeon), summing to 81 s.", "BoltzTraP2, band interpolation and Boltzmann transport (12 atoms, 4 bands, 504 irreducible k-points): 17 s on 4 vCPUs (AMD EPYC).", "Together these used 26 vCPU-minutes."]}}